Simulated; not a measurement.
{"material": "amorphous Zr₄₈Ti₂₁Ga₁₆Al₁₅ oxide", "nominal_atomic_percent": {"Al": 5.27, "Ga": 5.62, "O": 64.85, "Ti": 7.38, "Zr": 16.87}, "how_its_cells_were_made": "The learned potential PET-MAD-S 1.6 cooled 6 melts of about 100 atoms (starting temperature 3500 to 3900 K) at 78 to 86 K/ps, with its pressure corrected to DFT's, to 45% of their starting temperature, and then to 300 K in a few ps. VASP, in r²SCAN+rVV10 without spin, then relaxed each glass's atoms and volume at 0 K. Springs kept the hot anions from pairing. So fast a quench leaves more disorder than a real glass has, and the composition may really crystallise or unmix.", "cell": "Number 6 of 6. One cell's values scatter about the glass's.", "atoms_in_the_cell": {"Al": 6, "Ga": 6, "O": 66, "Ti": 7, "Zr": 17}, "structure": {"method": "A learned potential's quench, last relaxed in r²SCAN+rVV10 by our DFT code.", "cubic_cell_side_angstrom": 10.695, "positions_angstrom": {"Al": [[8.18, 8.6, 2.43], [4.46, 7.75, 4.0], [1.71, 7.45, 5.54], [5.12, 9.21, 1.8], [6.9, 7.74, 10.34], [8.08, 7.2, 7.5]], "Ga": [[10.33, 6.72, 3.38], [1.8, 4.97, 1.36], [4.66, 1.72, 0.93], [6.47, 2.17, 8.78], [0.04, 9.69, 2.18], [5.07, 4.11, 6.44]], "O": [[9.3, 3.09, 5.56], [8.61, 2.59, 0.57], [6.39, 3.87, 5.09], [8.46, 1.8, 3.31], [2.62, 4.85, 8.34], [0.79, 3.44, 7.03], [0.72, 0.84, 6.32], [0.02, 7.87, 1.73], [1.17, 10.67, 0.99], [6.35, 5.98, 0.49], [6.83, 9.75, 2.18], [5.22, 3.41, 8.11], [0.37, 1.98, 9.46], [5.82, 5.11, 2.75], [3.37, 2.51, 10.61], [10.24, 5.3, 4.73], [9.9, 8.73, 9.72], [1.18, 2.62, 4.11], [9.24, 8.66, 6.93], [8.44, 7.11, 3.41], [7.13, 6.62, 8.95], [9.45, 3.75, 8.53], [6.65, 8.25, 7.05], [3.82, 10.0, 9.05], [4.59, 7.49, 2.3], [6.08, 2.7, 1.82], [5.61, 1.61, 4.2], [2.78, 1.72, 7.79], [4.53, 9.5, 3.58], [6.29, 1.17, 10.51], [9.58, 6.5, 8.33], [9.27, 10.56, 1.01], [7.11, 9.28, 9.35], [9.3, 9.57, 3.44], [0.27, 2.73, 1.76], [3.34, 0.78, 5.53], [4.36, 9.33, 6.29], [0.53, 7.95, 4.36], [8.98, 0.43, 5.91], [4.48, 10.59, 0.94], [7.63, 2.06, 7.27], [6.61, 10.65, 5.64], [5.4, 5.74, 7.21], [0.9, 6.49, 6.75], [1.11, 7.04, 9.56], [4.41, 5.44, 10.02], [8.23, 7.79, 0.83], [9.12, 0.46, 8.59], [3.33, 7.1, 5.13], [5.89, 0.46, 8.19], [1.45, 9.01, 6.38], [5.85, 7.09, 4.84], [8.16, 5.9, 6.26], [9.12, 5.12, 0.27], [3.46, 4.58, 2.16], [3.62, 7.48, 8.07], [0.36, 5.27, 2.43], [5.37, 8.44, 0.16], [6.84, 3.76, 9.86], [3.58, 1.97, 2.57], [2.75, 6.43, 0.65], [8.31, 4.47, 2.99], [1.0, 4.34, 10.48], [1.19, 9.94, 8.68], [3.71, 3.68, 5.28], [0.93, 10.65, 3.59]], "Ti": [[5.93, 5.15, 9.07], [9.95, 3.52, 10.3], [2.84, 6.34, 9.27], [4.96, 7.58, 6.72], [4.52, 5.96, 1.26], [5.4, 10.16, 9.84], [4.89, 0.01, 4.94]], "Zr": [[7.31, 5.72, 4.41], [1.65, 1.47, 2.36], [7.33, 4.35, 1.19], [2.81, 10.38, 7.41], [7.5, 1.84, 5.15], [9.84, 1.94, 7.32], [7.75, 1.0, 1.57], [10.03, 6.98, 0.03], [4.8, 3.43, 3.44], [10.08, 3.56, 3.54], [10.1, 5.07, 6.8], [7.57, 10.21, 7.48], [10.49, 9.94, 5.18], [0.29, 8.14, 8.01], [2.21, 3.06, 9.17], [10.55, 10.68, 10.0], [2.11, 2.42, 5.87]]}}, "density": {"method": "The volume that VASP's r²SCAN+rVV10 gave after the learned potential's quench.", "known_error": "It was 4% from the measured density (root mean square) in 45 oxide glasses and dense films.", "g_per_cm3": 4.78}, "thermal_conductivity": {"method": "Calculated by the harmonic theory of Allen and Feldman, in r²SCAN+rVV10 without spin, by our plane-wave PAW DFT code. That relaxed the cell's atoms again at its volume, to 0.003 eV/Å, and found its force constants by perturbation theory, at 500 eV and Γ. They were interpolated to 4×4×4 wavevectors, with the long-ranged forces of the Born charges. A mode's diffusivity sums its couplings to the others by the heat flux, and we gave that sum's delta function a Gaussian's standard deviation of 1.2 meV, which is four spacings of the lower half of the modes. The modes have Bose–Einstein statistics, and the structure is frozen at every temperature. Anharmonicity, the long free paths of sound waves, any electrons' heat and a film's interfaces are left out.", "known_error": "It usually reads low, and it failed its check on films. For about 55 bulk oxide glasses at room temperature, it gave a median 0.8 of the measured value, and 0.65 to 1.1 for eight in ten. About a quarter of those were measured as diffusivities, which we multiplied by our own heat capacities. For 19 oxide and nitride films the median was 0.8 too, but that range was 0.5 to 1.6, and it predicted the changes between one laboratory's films no better than assuming none. In–Zn and In–Ga–Zn oxides read 0.45 to 0.75, and no oxide of Hf or Zr could be checked. Other temperatures are nearly unchecked, and the cold values can be much lower still, as Si₃N₄'s was at 100 K.", "at_300_k_w_per_m_k": 1.1, "along_x_y_and_z_at_300_k_w_per_m_k": [1.03, 1.12, 1.16], "by_temperature_w_per_m_k": {"100 K": 0.501, "150 K": 0.732, "200 K": 0.9, "250 K": 1.02, "300 K": 1.1, "400 K": 1.21, "500 K": 1.27, "600 K": 1.31}}, "dielectric_response": {"method": "Perturbation theory in r²SCAN+rVV10 by our DFT code, on a shifted 2×2×2 mesh, with the ions' part from the harmonic modes at Γ. One soft mode can dominate that part in a cell.", "known_error": "These weren't themselves checked against measurements. In 356 oxide cells both constants were a median 2% above those of a method in VASP, whose static constant erred by about 25% against measured oxides. That one was 1.6 to 1.8 times too high for five of nine films with much La or Zr, and only 0.4 to 0.6 of the four highest measured constants, those of Nb₂O₅, SrTa₂O₆, LaLuO₃ and a bismuth borate.", "electronic_dielectric_constant": 4.38, "static_dielectric_constant": 18.3, "mean_born_charges_e": {"Al": 3.02, "Ga": 3.08, "O": -2.39, "Ti": 4.72, "Zr": 5.19}}, "run_times": ["r²SCAN+rVV10 relaxation, perturbation theory with a field and Allen–Feldman sums in our DFT code (102 atoms): 596 s on 16 vCPUs (AMD EPYC)."]}